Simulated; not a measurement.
{"formula": "ZrO2", "space_group": "Fm-3m", "property": "relaxed structure and ground state", "method": {"name": "PBE", "program": "dft", "in_general": "The crystal is relaxed with density functional theory in a plane-wave PAW code, using PBE, a GGA functional, with spin. DFT starts from a learned potential's guess (PET-MAD or PET-OMat) where that lies near the starting structure, and from the starting structure too where the guess goes far. A few collinear magnetic orders are tried wherever a moment survives, and the relaxation keeps the starting symmetry unless such an order lowers it. All this is at 0 K, for perfectly ordered crystals, without zero-point energy, spin–orbit coupling, a Hubbard U or long-range dispersion forces.", "caveats": ["Pure ZrO₂ is cubic only when very hot. Cubic crystals measured at room temperature usually hold Y or Ca, with O vacancies. This is the pure oxide."]}, "structure": {"cell": {"a": 5.116}, "sites": [["Zr", "4a", 0, 0, 0], ["O", "8c", 0.25, 0.25, 0.25]], "relaxed_in": "PBE", "starting_structure": "a measured one from the Crystallography Open Database", "before_relaxation": {"space_group": "Fm-3m", "cell": {"a": 5.09}, "sites": [["Zr", "4a", 0, 0, 0], ["O", "8c", 0.25, 0.25, 0.25]]}}, "values": {"volume_Å3_per_atom": 11.16, "density_g_per_cm3": 6.11, "formation_energy_eV_per_atom": -3.348, "band_gap_eV": 3.32, "least_direct_gap_eV": 3.75, "magnetic_order": "none"}, "measured": ["Measured at an unlisted temperature: a = 5.090 Å (Katz, Journal of the American Ceramic Society 54, 531, 1971; COD 1521753). The relaxed volume is 1.5% larger."], "notes_on_the_results": {"notes": ["Relaxed ZrO₂: space group Fm-3m, 3 atoms in the primitive cell, 11.16 Å³ per atom, 6.11 g/cm³", "Neighbours: Zr has 8 O at 2.22 Å [ZrO₈ cube]. O has 4 Zr at 2.22 Å. The shortest Zr–Zr distance is 3.62 Å.", "Formation energy: −3.348 eV per atom, from hcp Zr (space group P6_3/mmc) and O₂ molecules.", "Magnetism: no moments survive from a start with parallel spins.", "Band gap (PBE): 3.32 eV, indirect, from X to Γ. The least direct gap is 3.75 eV, at X."]}, "run_times": {"this_calculation": ["PBE single point, 2 runs (3 atoms): 1 s (7×7×7 k-mesh, spin-polarised) and 1 s (10×10×10 k-mesh) on 4 vCPUs (Intel Xeon).", "PBE relaxation (3 atoms, 7×7×7 k-mesh, 4 steps): 2 s on 4 vCPUs (Intel Xeon).", "PBE single point with band energies, 2 runs (3 atoms, 7×7×7 k-mesh): 1 s (bands at 72 k-points) and 1 s (bands at 5 k-points) on 4 vCPUs (Intel Xeon).", "Together these used 24 vCPU-seconds."]}}